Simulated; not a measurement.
{"formula": "NH4AlBr4", "space_group": "I4_1/a", "property": "band gap", "method": {"name": "HSE06, without phonons or spin–orbit coupling, but for the values that name the coupling", "program": "dft", "known_error": "In our tests on crystals of molecules or rare-gas atoms, HSE06's gap was 2 to 4.6 eV narrower than our G₀W₀'s and 3.8 narrower than one measured band gap, though 0.3 above one edge of absorption."}, "notes": ["HSE06's band edges were sought on its k-mesh, at points where the ground state's bands lie at or near their edges, and where its own levels pointed to a narrower gap. So a place that symmetry doesn't fix is usually taken from those bands, and is only rough.", "Coordinates of k are in the reciprocal axes of the conventional cell."], "caution": "The crystal's structure or ground state is in some doubt; see the notes after the results.", "structure": {"origin_choice": 2, "cell": {"a": 6.994, "c": 16.636}, "sites": [["N", "4a", 0, 0.25, 0.125], ["H", "16f", 0.0862, 0.1654, 0.0899], ["Al", "4b", 0, 0.25, 0.625], ["Br", "16f", 0.1249, 0.4909, 0.7046]], "relaxed_in": "r²SCAN+rVV10", "starting_structure": "a calculated one, made by putting other elements into a structure from the Materials Project or the Crystallography Open Database and relaxing it with the learned potential PET-OMat"}, "values": {"band_gap_eV": 5.25, "gap_type": "indirect, but nearly direct", "valence_top_at": "near k = (0.17, 0.11, 0.08)", "conduction_bottom_at": "Γ", "least_direct_gap_eV": 5.27, "least_direct_gap_at": "Γ", "band_gap_with_spin_orbit_eV": 5.2}, "ground_state": {"method": "r²SCAN+rVV10", "program": "dft", "energy_above_hull_meV_per_atom": 0, "band_gap_eV": 4.6, "magnetic_order": "none"}, "notes_on_the_results": {"notes": ["At their nearest, the two edges' k-points lie 0.18 Å⁻¹ apart.", "The gap with spin–orbit coupling is HSE06's, less the 0.05 eV that the coupling takes from the gap in r²SCAN on this structure.", "The remaining notes are on the crystal's structure and ground state.", "The crystal's relaxation moved far from the starting structure."]}, "run_times": {"this_property": ["HSE06 single point with band energies (20 atoms, 16 k-points, bands at 3 k-points): 18 s on 16 vCPUs (Intel Xeon).", "r²SCAN single point (20 atoms, 32 k-points): 17 s on 4 vCPUs (Intel Xeon).", "r²SCAN single point (20 atoms, 128 k-points): 7 s on 16 vCPUs (Intel Xeon).", "r²SCAN single point with band energies (20 atoms, 32 k-points, bands at 35 k-points): 7 s on 16 vCPUs (Intel Xeon).", "r²SCAN single point with band energies (20 atoms, 32 k-points, bands at 13 k-points): 15 s on 4 vCPUs (Intel Xeon).", "r²SCAN+SOC single point with band energies (20 atoms, 32 k-points, with a search for the band edges over many further k-points): 17 s on 16 vCPUs (Intel Xeon).", "Together these used 15 vCPU-minutes.", "Of these, the runs added for a study of the band edges with spin–orbit coupling (methods run: r²SCAN, r²SCAN+SOC) used 10 vCPU-minutes.", "A calculation may also rest on runs that weren't added for it."]}}